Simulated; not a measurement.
{"formula": "Ba3Rh(BO3)3", "space_group": "R-3", "property": "band gap", "method": {"name": "HSE06, without phonons or spin–orbit coupling, but for the values that name the coupling", "program": "dft", "known_error": "In our tests on 13 compounds of Ru, Rh or Os without moments, to which it gave under 2.3 eV, HSE06's gap was always wider than the measured one, by 0.35 eV on average."}, "notes": ["If this gap lies between the filled and the empty d levels of Rh, excitations within that shell can absorb light far below it."], "structure": {"cell": {"a": 12.573, "c": 9.276}, "sites": [["Ba", "18f", 0.0372, 0.4699, 0.3014], ["Rh", "3a", 0, 0, 0], ["Rh", "3b", 0, 0, 0.5], ["B", "18f", 0.051, 0.1758, 0.2339], ["O", "18f", 0.0135, 0.2549, 0.1863], ["O", "18f", 0.0224, 0.8854, 0.1453], ["O", "18f", 0.0452, 0.1555, 0.3822]], "relaxed_in": "r²SCAN", "starting_structure": "a guess, made by putting other elements into another crystal's structure, and relaxing or resizing it with learned potentials"}, "values": {"band_gap_eV": 3.81, "gap_type": "direct", "valence_top_at": "Γ", "conduction_bottom_at": "Γ", "least_direct_gap_eV": 3.81, "band_gap_with_spin_orbit_eV": 3.8}, "ground_state": {"method": "r²SCAN", "program": "dft", "energy_above_hull_meV_per_atom": 0, "band_gap_eV": 2.23, "magnetic_order": "none"}, "notes_on_the_results": {"notes": ["The gap with spin–orbit coupling is HSE06's, less the 0.01 eV that the coupling takes from the gap in r²SCAN on this structure."]}, "run_times": {"this_property": ["HSE06 single point with band energies (32 atoms, 3×3×3 k-mesh, bands at 3 k-points): 35 s on 16 vCPUs (AMD EPYC).", "r²SCAN+SOC single point with band energies (32 atoms, 3×3×3 k-mesh, with a search for the band edges over many further k-points): 19 s on 16 vCPUs (AMD EPYC).", "Together these used 14 vCPU-minutes.", "Of these, the runs added for a study of the band edges with spin–orbit coupling (methods run: r²SCAN+SOC) used 5.1 vCPU-minutes.", "A calculation may also rest on runs that weren't added for it."]}}